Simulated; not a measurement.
{"material": "Ag₃In on GaN(000-1)", "family": "contacts to nitride semiconductors", "design": {"semiconductor": "GaN", "face": "(000-1)", "contact": "Ag3In"}, "name": "Ag₃In on GaN(000-1)", "semiconductor": "GaN", "semiconductor_face": "(000-1)", "contact": "Ag3In", "contact_structure": "relaxed from COD 1510013", "contact_space_group": "Pm-3m", "spin": "none, so any magnetic order is left out", "terminating_element": null, "segregated_element": null, "method": "Periodic cells of alternating semiconductor and contact, each with two interfaces and its own orientation of the contact, which takes the strain. The learned potential PET-MAD chose each cell's endings and arrangement. Our DFT code then relaxed all but the semiconductor's middle in r²SCAN (with that build's own PAW datasets, at 510 eV). That build's own runs of the bulk crystals set its energies and levels against tables of the crystals' lattices, energies of formation and HSE06 band edges. Those tables and the comparison with measurements were made beforehand, with older builds of our DFT code. The potential searched each cell twice, on slabs with 6 and with 12 Å of the contact, and the first structure was kept unless the second was over 0.02 J/m² lower by that potential. A barrier joins r²SCAN's Fermi level to the bulk's HSE06 band edges through the electrostatic potential in that middle, with spin–orbit coupling in the valence edge. It is the named face's, and the interface energy is the mean of that face's and the opposite one's. The interface energy is against the bulk semiconductor and the strained contact, whose strain energy is the learned potential's, at the chemical potentials given, which are in the middle of any range that is left free, and against the pure element for any added atoms. That with no reservoir has each cell at the potentials that favour it least, of those that the two crystals allow. A relaxation has settled once its forces are under 0.12 eV/Å and the next step promises under 0.03 eV, or once they are under 0.35 eV/Å and two steps have gained under 0.03 eV.", "check_against_measurements": {"summary": "This method failed its comparison with measurements on such contacts. Against published electron barriers of 13 contacts on GaN and AlN, it was 1.16 eV off (root mean square), though studies of n-type and p-type layers differ by more than that among themselves. Within one study, the difference between two contacts was 1.00 eV off, which is worse than the 0.42 eV of predicting none. AlGaN₂, BN, most compounds and interface energies are unchecked. That comparison came before the search was made to favour stoichiometric faces, and a rerun of most of its cases was still worse than predicting none. The calculated gaps of GaN and AlN are 3.15 and 5.61 eV, against a measured 3.43 (Liu et al., MRS Proceedings) and 6.02 (Physical Review B 82, 075208, 2010). So these values are this method's, and aren't known to be a real contact's.", "properties": {}}, "notes": ["on this polar face the barrier is rough, as the potential's slope in the semiconductor's middle is followed in a straight line to the face", "every interface is clean and at 0 K; the search lets the outer 3 to 4 Å of each crystal mix, which for a reactive metal can take up most or all of the contact, as that may be only 11 Å thick", "the search is short and can miss the lowest arrangement, and the barriers have no image lowering or band bending", "the k-mesh is shifted to leave out the zone's centre, so states at a band's very edge aren't sampled; a negative barrier means that the Fermi level lies in the band, and its size is rough", "VASP supplied the band edges' small steps from the k-mesh to the true extrema, and the spin–orbit shift", "in choosing the cells, any more or less N than a stoichiometric face has was priced at whichever end of the semiconductor's range of chemical potentials favours it least", "the search could add or remove outer atoms, so the element that meets the contact needn't be the one that usually ends this face"], "caution": "Some of these results are doubtful; see the notes after them.", "electron_barrier_eV": 1.61, "hole_barrier_eV": 1.54, "hse06_band_gap_eV": 3.15, "interface_energy_J_per_m2": 1.12, "interface_energy_with_no_reservoir_J_per_m2": 1.18, "values_are": "means over the cells", "cells_without_a_result": 0, "barrier_standard_error_eV": 0.43, "barrier_standard_error_is": "from these cells' scatter", "chemical_potentials_against_the_elements_eV": {"Ga": -0.65, "N": -0.65, "Ag": -0.03, "In": -0.08}, "cells": [{"contact_face": "(111)", "contact_strains_percent": [-6.7, -6.7], "area_angstrom2": 26.4, "formula": "Ag15Ga27In7N27", "electron_barrier_eV": 1.18, "hole_barrier_eV": 1.98, "interface_energy_J_per_m2": 0.84, "rough_electron_barrier_at_the_opposite_face_eV": 0.8, "k_mesh": [6, 6, 1], "largest_force_eV_per_angstrom": 0.087, "relaxation_settled": true, "thickest_mixed_layer_angstrom": 0.0, "contact_atoms": 22, "contact_atoms_over_3.6_angstrom_from_the_semiconductors": 15, "structure_from_the_learned_potential": {"lattice_angstrom": [[4.783, 2.761, 0.0], [-4.783, 2.761, 0.0], [-0.493, 2.243, 39.114]], "species": ["Ag", "Ag", "In", "Ag", "In", "Ag", "Ag", "Ag", "Ga", "Ga", "Ga", "N", "N", "N", "Ga", "Ga", "Ga", "N", "N", "N", "Ga", "Ga", "Ga", "N", "N", "N", "Ga", "Ga", "Ga", "N", "N", "N", "Ga", "Ga", "Ga", "N", "N", "N", "Ga", "Ga", "Ga", "N", "N", "N", "Ga", "Ga", "Ga", "N", "N", "N", "Ga", "Ga", "Ga", "N", "N", "N", "Ga", "Ga", "Ga", "N", "N", "N", "In", "In", "In", "Ag", "Ag", "Ag", "Ag", "Ag", "Ag", "In", "Ag", "Ag", "Ag", "In"], "cartesian_positions_angstrom": [[2.699, 3.671, -16.49], [0.298, 2.289, -16.49], [-2.116, 3.698, -15.57], [0.325, 5.009, -15.571], [-0.842, 1.513, -13.645], [1.527, 2.922, -13.547], [-0.861, 4.285, -12.972], [-3.243, 2.9, -12.951], [1.603, 2.756, -10.751], [0.004, 5.508, -10.686], [-1.601, 2.771, -10.699], [3.188, 3.684, -10.087], [1.587, 0.929, -10.043], [0.009, 3.66, -10.053], [3.186, 3.679, -8.095], [0.004, 3.672, -8.079], [1.593, 0.923, -8.072], [-1.595, 2.755, -7.473], [4.779, 2.757, -7.476], [1.599, 2.761, -7.465], [-1.593, 2.759, -5.501], [-0.001, -0.001, -5.503], [1.597, 2.762, -5.498], [-3.189, 3.679, -4.881], [3.19, 3.681, -4.878], [-0.0, 3.681, -4.88], [-3.188, 3.682, -2.917], [3.188, 3.682, -2.917], [-0.0, 3.682, -2.917], [-1.594, 2.761, -2.277], [0.0, 0.0, -2.277], [1.594, 2.761, -2.277], [-1.594, 2.761, -0.32], [0.0, 0.0, -0.32], [1.594, 2.761, -0.32], [-3.188, 3.682, 0.32], [3.188, 3.682, 0.32], [-0.0, 3.682, 0.32], [-3.188, 3.682, 2.277], [3.188, 3.682, 2.277], [-0.0, 3.682, 2.277], [-1.594, 2.761, 2.917], [0.0, 0.0, 2.917], [1.594, 2.761, 2.917], [-1.593, 2.764, 4.868], [0.0, 0.004, 4.868], [1.594, 2.765, 4.868], [-3.188, 3.685, 5.508], [3.188, 3.684, 5.509], [-0.0, 3.685, 5.509], [-3.189, 3.686, 7.456], [-1.595, 0.924, 7.458], [0.001, 3.686, 7.459], [1.594, 2.764, 8.101], [-1.596, 2.766, 8.098], [-0.001, 0.005, 8.099], [-1.596, 2.771, 10.045], [1.594, 2.765, 10.052], [0.004, 0.008, 10.048], [-1.596, 0.926, 10.672], [-0.0, 3.69, 10.67], [1.595, 0.927, 10.682], [3.26, 3.742, 12.868], [-0.029, 3.636, 12.878], [-3.218, 3.683, 12.905], [-0.012, 1.831, 15.534], [1.573, 4.453, 15.051], [3.176, 1.966, 15.05], [-0.014, 4.558, 17.364], [0.022, 1.857, 18.36], [2.41, 3.223, 17.797], [-2.428, 3.216, 17.296], [1.121, 2.518, 20.914], [-3.654, 2.436, 19.942], [-1.328, 3.943, 19.921], [-1.257, 1.144, 20.816]]}, "structure_relaxed_in_r2scan": {"lattice_angstrom": [[4.783, 2.761, 0.0], [-4.783, 2.761, 0.0], [-0.464, 2.143, 39.207]], "species": ["Ag", "Ag", "In", "Ag", "In", "Ag", "Ag", "Ag", "Ga", "Ga", "Ga", "N", "N", "N", "Ga", "Ga", "Ga", "N", "N", "N", "Ga", "Ga", "Ga", "N", "N", "N", "Ga", "Ga", "Ga", "N", "N", "N", "Ga", "Ga", "Ga", "N", "N", "N", "Ga", "Ga", "Ga", "N", "N", "N", "Ga", "Ga", "Ga", "N", "N", "N", "Ga", "Ga", "Ga", "N", "N", "N", "Ga", "Ga", "Ga", "N", "N", "N", "In", "In", "In", "Ag", "Ag", "Ag", "Ag", "Ag", "Ag", "In", "Ag", "Ag", "Ag", "In"], "cartesian_positions_angstrom": [[2.661, 3.733, -16.601], [0.254, 2.346, -16.562], [-2.16, 3.783, -15.557], [0.313, 5.039, -15.561], [-0.889, 1.577, -13.746], [1.48, 2.985, -13.581], [-0.91, 4.36, -12.958], [-3.281, 2.964, -12.931], [1.621, 2.728, -10.776], [0.026, 5.483, -10.702], [-1.59, 2.758, -10.718], [3.205, 3.667, -10.092], [1.604, 0.913, -10.025], [0.03, 3.633, -10.049], [3.196, 3.665, -8.113], [0.015, 3.653, -8.091], [1.602, 0.907, -8.076], [-1.584, 2.739, -7.464], [4.785, 2.741, -7.47], [1.611, 2.748, -7.457], [-1.589, 2.749, -5.505], [0.002, -0.01, -5.508], [1.602, 2.754, -5.501], [-3.185, 3.672, -4.877], [3.194, 3.673, -4.871], [0.004, 3.673, -4.875], [-3.188, 3.682, -2.917], [3.188, 3.682, -2.917], [0.0, 3.682, -2.917], [-1.594, 2.761, -2.277], [0.0, 0.0, -2.277], [1.594, 2.761, -2.277], [-1.594, 2.761, -0.32], [0.0, 0.0, -0.32], [1.594, 2.761, -0.32], [-3.188, 3.682, 0.32], [3.188, 3.682, 0.32], [0.0, 3.682, 0.32], [-3.188, 3.682, 2.277], [3.188, 3.682, 2.277], [0.0, 3.682, 2.277], [-1.594, 2.761, 2.917], [0.0, 0.0, 2.917], [1.594, 2.761, 2.917], [-1.594, 2.763, 4.87], [0.0, 0.002, 4.869], [1.594, 2.763, 4.869], [-3.188, 3.684, 5.506], [3.189, 3.684, 5.506], [0.0, 3.684, 5.506], [-3.188, 3.686, 7.459], [-1.594, 0.924, 7.458], [0.001, 3.685, 7.459], [1.595, 2.765, 8.095], [-1.594, 2.764, 8.093], [0.0, 0.004, 8.094], [-1.595, 2.772, 10.048], [1.593, 2.766, 10.053], [0.004, 0.007, 10.049], [-1.596, 0.928, 10.677], [0.001, 3.69, 10.676], [1.596, 0.928, 10.68], [3.285, 3.746, 12.864], [-0.036, 3.637, 12.886], [-3.228, 3.681, 12.899], [-0.043, 1.852, 15.633], [1.618, 4.464, 15.015], [3.138, 1.96, 15.011], [-0.02, 4.568, 17.28], [0.044, 1.891, 18.454], [2.427, 3.262, 17.737], [-2.453, 3.254, 17.264], [1.105, 2.521, 21.01], [-3.646, 2.389, 19.886], [-1.367, 3.987, 19.89], [-1.256, 1.135, 20.88]]}}, {"contact_face": "(110)", "contact_strains_percent": [1.6, -6.7], "area_angstrom2": 70.4, "formula": "Ag37Ga72In18N72", "electron_barrier_eV": 2.04, "hole_barrier_eV": 1.11, "interface_energy_J_per_m2": 1.41, "rough_electron_barrier_at_the_opposite_face_eV": 0.82, "k_mesh": [6, 2, 1], "largest_force_eV_per_angstrom": 0.089, "relaxation_settled": true, "thickest_mixed_layer_angstrom": 0.0, "contact_atoms": 55, "contact_atoms_over_3.6_angstrom_from_the_semiconductors": 39, "structure_from_the_learned_potential": {"lattice_angstrom": [[4.783, 2.761, 0.0], [-6.377, 11.045, 0.0], [0.601, -5.606, 38.827]], "species": ["In", "Ag", "Ag", "Ag", "In", "In", "Ag", "Ag", "Ag", "Ag", "Ag", "Ag", "In", "In", "In", "In", "Ag", "Ag", "Ga", "Ga", "Ga", "Ga", "Ga", "Ga", "N", "N", "N", "Ga", "N", "Ga", "N", "N", "N", "N", "Ga", "Ga", "Ga", "Ga", "Ga", "Ga", "Ga", "Ga", "N", "N", "N", "N", "N", "N", "N", "N", "Ga", "Ga", "Ga", "Ga", "Ga", "Ga", "Ga", "Ga", "N", "N", "N", "N", "N", "N", "N", "N", "Ga", "Ga", "Ga", "Ga", "Ga", "Ga", "Ga", "Ga", "N", "N", "N", "N", "N", "N", "N", "N", "Ga", "Ga", "Ga", "Ga", "Ga", "Ga", "Ga", "Ga", "N", "N", "N", "N", "N", "N", "N", "N", "Ga", "Ga", "Ga", "Ga", "Ga", "Ga", "Ga", "Ga", "N", "N", "N", "N", "N", "N", "N", "N", "Ga", "Ga", "Ga", "Ga", "Ga", "Ga", "Ga", "Ga", "N", "N", "N", "N", "N", "N", "N", "N", "Ga", "Ga", "Ga", "Ga", "Ga", "Ga", "Ga", "Ga", "N", "N", "N", "N", "N", "N", "N", "N", "Ga", "Ga", "Ga", "Ga", "Ga", "Ga", "Ga", "Ga", "N", "N", "N", "N", "N", "N", "N", "N", "In", "In", "In", "Ag", "In", "In", "Ag", "Ag", "Ag", "Ag", "Ag", "Ag", "Ag", "In", "In", "In", "Ag", "Ag", "Ag", "Ag", "Ag", "Ag", "Ag", "Ag", "Ag", "Ag", "In", "Ag", "In", "Ag", "In", "Ag", "Ag", "Ag", "Ag", "Ag", "Ag"], "cartesian_positions_angstrom": [[-2.909, 7.503, -16.43], [-0.524, 8.879, -16.408], [-2.681, 12.642, -16.291], [1.695, 5.002, -16.308], [-5.09, 11.236, -16.234], [-0.697, 3.643, -16.31], [-5.082, 8.534, -14.75], [-2.809, 10.09, -15.033], [-3.05, 4.817, -15.159], [-0.658, 6.285, -14.999], [1.516, 2.641, -14.55], [-0.88, 1.292, -14.432], [-0.872, 8.864, -13.398], [-2.542, 12.415, -13.265], [1.544, 5.288, -13.283], [-2.788, 6.674, -13.125], [-4.912, 10.987, -13.129], [-0.933, 4.053, -13.129], [-3.228, 11.061, -10.82], [0.008, 5.489, -10.767], [-6.358, 11.013, -10.811], [-1.615, 2.797, -10.802], [-1.588, 8.262, -10.734], [-3.18, 5.534, -10.67], [3.209, 3.69, -10.143], [-3.187, 9.215, -10.112], [-1.558, 6.434, -10.045], [1.59, 2.753, -10.473], [-0.01, 9.195, -10.013], [-0.016, 11.037, -10.477], [-1.622, 11.95, -10.051], [-4.801, 11.953, -10.041], [1.58, 6.451, -10.064], [-0.009, 3.662, -10.041], [3.205, 3.693, -8.109], [-3.175, 9.21, -8.091], [-1.612, 11.965, -8.073], [-1.579, 6.436, -8.082], [-4.788, 11.947, -8.067], [1.59, 6.44, -8.098], [-0.014, 3.686, -8.063], [0.002, 9.189, -8.044], [-4.781, 8.289, -7.486], [1.603, 2.761, -7.499], [-3.178, 5.517, -7.465], [-1.6, 8.277, -7.464], [3.182, 5.517, -7.475], [0.007, 5.519, -7.459], [4.773, 2.759, -7.472], [-3.194, 11.037, -7.465], [-4.78, 8.287, -5.501], [-3.189, 11.043, -5.494], [-3.182, 5.519, -5.496], [-1.596, 8.282, -5.494], [-1.597, 2.759, -5.501], [0.003, 5.522, -5.494], [-0.004, 0.0, -5.497], [1.6, 2.763, -5.508], [-1.594, 11.964, -4.884], [-4.784, 11.966, -4.887], [0.001, 9.205, -4.885], [-3.19, 9.203, -4.879], [1.595, 6.441, -4.878], [-1.592, 6.442, -4.878], [3.187, 3.681, -4.882], [0.002, 3.677, -4.887], [-1.594, 11.965, -2.917], [-4.783, 11.965, -2.917], [-0.0, 9.204, -2.917], [-3.188, 9.204, -2.917], [1.594, 6.443, -2.917], [-1.594, 6.443, -2.917], [3.188, 3.682, -2.917], [-0.0, 3.682, -2.917], [-4.783, 8.284, -2.277], [-3.188, 11.045, -2.277], [-3.188, 5.522, -2.277], [-1.594, 8.284, -2.277], [-1.594, 2.761, -2.277], [-0.0, 5.522, -2.277], [0.0, 0.0, -2.277], [1.594, 2.761, -2.277], [-4.783, 8.284, -0.32], [-3.188, 11.045, -0.32], [-3.188, 5.522, -0.32], [-1.594, 8.284, -0.32], [-1.594, 2.761, -0.32], [-0.0, 5.522, -0.32], [0.0, 0.0, -0.32], [1.594, 2.761, -0.32], [-1.594, 11.965, 0.32], [-4.783, 11.965, 0.32], [-0.0, 9.204, 0.32], [-3.188, 9.204, 0.32], [1.594, 6.443, 0.32], [-1.594, 6.443, 0.32], [3.188, 3.682, 0.32], [-0.0, 3.682, 0.32], [-1.594, 11.965, 2.277], [-4.783, 11.965, 2.277], [-0.0, 9.204, 2.277], [-3.188, 9.204, 2.277], [1.594, 6.443, 2.277], [-1.594, 6.443, 2.277], [3.188, 3.682, 2.277], [-0.0, 3.682, 2.277], [-4.783, 8.284, 2.917], [-3.188, 11.045, 2.917], [-3.188, 5.522, 2.917], [-1.594, 8.284, 2.917], [-1.594, 2.761, 2.917], [-0.0, 5.522, 2.917], [0.0, 0.0, 2.917], [1.594, 2.761, 2.917], [-4.78, 8.285, 4.871], [-3.188, 11.046, 4.872], [-3.188, 5.526, 4.872], [-1.592, 8.286, 4.875], [-1.594, 2.765, 4.872], [0.001, 5.526, 4.872], [0.001, 0.003, 4.87], [1.594, 2.765, 4.872], [-1.594, 11.968, 5.5], [-4.784, 11.968, 5.506], [0.002, 9.207, 5.507], [-3.188, 9.206, 5.507], [1.594, 6.445, 5.508], [-1.593, 6.443, 5.507], [3.189, 3.684, 5.506], [-0.001, 3.685, 5.507], [-1.59, 11.969, 7.454], [-0.002, 3.691, 7.463], [-1.595, 6.44, 7.465], [3.193, 3.688, 7.462], [1.592, 0.921, 7.462], [-3.193, 9.204, 7.465], [1.593, 6.45, 7.467], [0.007, 9.208, 7.468], [-1.594, 8.284, 8.078], [-3.186, 11.052, 8.082], [-0.006, 11.05, 8.093], [-1.594, 2.765, 8.094], [-3.184, 5.523, 8.102], [1.594, 2.766, 8.087], [0.001, 5.526, 8.105], [4.78, 2.762, 8.099], [-1.572, 8.293, 10.026], [-3.152, 11.068, 10.033], [1.59, 2.768, 10.03], [-1.612, 2.79, 10.05], [0.023, 5.546, 10.071], [-0.033, 11.039, 10.066], [-1.597, 13.775, 10.062], [1.586, 8.275, 10.08], [-3.188, 9.207, 10.605], [0.002, 9.204, 10.653], [1.595, 0.925, 10.635], [3.188, 3.689, 10.653], [1.6, 6.447, 10.71], [0.002, 3.686, 10.663], [-1.593, 6.455, 10.669], [-1.597, 11.97, 10.73], [-3.236, 9.255, 12.736], [-4.7, 11.807, 12.779], [3.11, 3.824, 12.815], [0.021, 9.141, 12.862], [-1.603, 6.614, 12.84], [0.044, 3.678, 12.856], [1.606, 6.462, 12.985], [-1.576, 11.903, 13.074], [-1.232, 4.913, 14.948], [0.042, 0.755, 15.037], [2.42, 2.176, 15.054], [-1.773, 9.458, 15.059], [-4.211, 8.076, 15.042], [0.612, 7.802, 15.442], [2.291, 5.036, 15.809], [-1.7, 12.01, 16.334], [-4.089, 10.63, 16.462], [0.198, 3.188, 16.573], [-2.042, 7.037, 16.534], [0.22, 5.837, 17.755], [-2.192, 4.456, 17.77], [-1.863, 9.49, 17.937], [-4.277, 8.092, 17.929], [2.416, 2.094, 17.951], [0.002, 0.707, 17.961], [0.379, 8.289, 19.321], [-2.012, 6.916, 19.432], [-1.732, 11.984, 19.448], [-4.126, 10.602, 19.52], [2.462, 4.712, 19.249], [0.08, 3.317, 19.439], [-2.202, 4.439, 20.872], [0.19, 5.845, 20.994], [-4.267, 8.027, 20.908], [-1.862, 9.411, 20.914], [-0.023, 0.728, 20.925], [2.372, 2.134, 20.846]]}, "structure_relaxed_in_r2scan": {"lattice_angstrom": [[4.783, 2.761, 0.0], [-6.377, 11.045, 0.0], [0.399, -5.526, 39.122]], "species": ["In", "Ag", "Ag", "Ag", "In", "In", "Ag", "Ag", "Ag", "Ag", "Ag", "Ag", "In", "In", "In", "In", "Ag", "Ag", "Ga", "Ga", "Ga", "Ga", "Ga", "Ga", "N", "N", "N", "Ga", "N", "Ga", "N", "N", "N", "N", "Ga", "Ga", "Ga", "Ga", "Ga", "Ga", "Ga", "Ga", "N", "N", "N", "N", "N", "N", "N", "N", "Ga", "Ga", "Ga", "Ga", "Ga", "Ga", "Ga", "Ga", "N", "N", "N", "N", "N", "N", "N", "N", "Ga", "Ga", "Ga", "Ga", "Ga", "Ga", "Ga", "Ga", "N", "N", "N", "N", "N", "N", "N", "N", "Ga", "Ga", "Ga", "Ga", "Ga", "Ga", "Ga", "Ga", "N", "N", "N", "N", "N", "N", "N", "N", "Ga", "Ga", "Ga", "Ga", "Ga", "Ga", "Ga", "Ga", "N", "N", "N", "N", "N", "N", "N", "N", "Ga", "Ga", "Ga", "Ga", "Ga", "Ga", "Ga", "Ga", "N", "N", "N", "N", "N", "N", "N", "N", "Ga", "Ga", "Ga", "Ga", "Ga", "Ga", "Ga", "Ga", "N", "N", "N", "N", "N", "N", "N", "N", "Ga", "Ga", "Ga", "Ga", "Ga", "Ga", "Ga", "Ga", "N", "N", "N", "N", "N", "N", "N", "N", "In", "In", "In", "Ag", "In", "In", "Ag", "Ag", "Ag", "Ag", "Ag", "Ag", "Ag", "In", "In", "In", "Ag", "Ag", "Ag", "Ag", "Ag", "Ag", "Ag", "Ag", "Ag", "Ag", "In", "Ag", "In", "Ag", "In", "Ag", "Ag", "Ag", "Ag", "Ag", "Ag"], "cartesian_positions_angstrom": [[-3.013, 7.382, -16.718], [-0.602, 8.782, -16.534], [-2.926, 12.841, -15.921], [2.082, 4.28, -15.868], [-5.428, 11.653, -15.728], [-0.564, 3.414, -16.492], [-4.811, 7.935, -14.434], [-3.052, 10.044, -15.457], [-3.202, 4.293, -15.716], [-0.949, 6.042, -15.161], [1.419, 2.371, -13.439], [-0.893, 0.825, -13.31], [-1.786, 8.549, -13.444], [-2.405, 11.748, -13.254], [1.052, 5.207, -13.24], [-3.192, 5.801, -13.353], [-4.801, 10.35, -12.936], [-1.256, 3.599, -13.434], [-3.21, 11.086, -10.706], [0.054, 5.578, -10.725], [-6.345, 11.105, -10.738], [-1.568, 2.843, -10.772], [-1.576, 8.339, -10.772], [-3.165, 5.592, -10.724], [3.211, 3.75, -10.108], [-3.171, 9.249, -10.035], [-1.546, 6.503, -10.08], [1.617, 2.814, -10.794], [0.006, 9.282, -10.068], [-0.007, 11.132, -10.588], [-1.611, 12.028, -10.022], [-4.775, 12.039, -10.041], [1.636, 6.519, -10.042], [0.034, 3.728, -10.077], [3.201, 3.73, -8.128], [-3.171, 9.241, -8.072], [-1.597, 12.014, -8.063], [-1.569, 6.48, -8.116], [-4.776, 12.017, -8.092], [1.618, 6.486, -8.098], [0.02, 3.717, -8.118], [0.009, 9.242, -8.095], [-4.777, 8.321, -7.461], [1.615, 2.809, -7.469], [-3.173, 5.569, -7.473], [-1.578, 8.316, -7.465], [3.21, 5.56, -7.472], [0.018, 5.557, -7.474], [4.787, 2.81, -7.465], [-3.187, 11.081, -7.455], [-4.778, 8.303, -5.5], [-3.187, 11.066, -5.498], [-3.179, 5.545, -5.511], [-1.584, 8.301, -5.504], [-1.584, 2.782, -5.512], [0.009, 5.543, -5.514], [0.002, 0.028, -5.505], [1.604, 2.788, -5.51], [-1.589, 11.988, -4.877], [-4.778, 11.988, -4.876], [0.008, 9.223, -4.876], [-3.181, 9.221, -4.876], [1.602, 6.464, -4.881], [-1.585, 6.461, -4.877], [3.194, 3.705, -4.874], [0.008, 3.703, -4.878], [-1.594, 11.965, -2.917], [-4.783, 11.965, -2.917], [0.0, 9.204, -2.917], [-3.188, 9.204, -2.917], [1.594, 6.443, -2.917], [-1.594, 6.443, -2.917], [3.188, 3.682, -2.917], [0.0, 3.682, -2.917], [-4.783, 8.284, -2.277], [-3.188, 11.045, -2.277], [-3.188, 5.522, -2.277], [-1.594, 8.284, -2.277], [-1.594, 2.761, -2.277], [0.0, 5.522, -2.277], [0.0, 0.0, -2.277], [1.594, 2.761, -2.277], [-4.783, 8.284, -0.32], [-3.188, 11.045, -0.32], [-3.188, 5.522, -0.32], [-1.594, 8.284, -0.32], [-1.594, 2.761, -0.32], [0.0, 5.522, -0.32], [0.0, 0.0, -0.32], [1.594, 2.761, -0.32], [-1.594, 11.965, 0.32], [-4.783, 11.965, 0.32], [0.0, 9.204, 0.32], [-3.188, 9.204, 0.32], [1.594, 6.443, 0.32], [-1.594, 6.443, 0.32], [3.188, 3.682, 0.32], [0.0, 3.682, 0.32], [-1.594, 11.965, 2.277], [-4.783, 11.965, 2.277], [0.0, 9.204, 2.277], [-3.188, 9.204, 2.277], [1.594, 6.443, 2.277], [-1.594, 6.443, 2.277], [3.188, 3.682, 2.277], [0.0, 3.682, 2.277], [-4.783, 8.284, 2.917], [-3.188, 11.045, 2.917], [-3.188, 5.522, 2.917], [-1.594, 8.284, 2.917], [-1.594, 2.761, 2.917], [0.0, 5.522, 2.917], [0.0, 0.0, 2.917], [1.594, 2.761, 2.917], [-4.777, 8.283, 4.875], [-3.184, 11.043, 4.877], [-3.183, 5.522, 4.875], [-1.589, 8.283, 4.878], [-1.589, 2.759, 4.877], [0.006, 5.521, 4.876], [0.005, -0.001, 4.875], [1.6, 2.759, 4.877], [-1.588, 11.966, 5.501], [-4.778, 11.964, 5.506], [0.008, 9.205, 5.501], [-3.184, 9.204, 5.505], [1.601, 6.442, 5.501], [-1.588, 6.441, 5.5], [3.196, 3.679, 5.506], [0.008, 3.68, 5.503], [-1.58, 11.964, 7.46], [0.01, 3.68, 7.464], [-1.586, 6.436, 7.462], [3.203, 3.678, 7.468], [1.602, 0.915, 7.467], [-3.183, 9.201, 7.469], [1.605, 6.446, 7.462], [0.017, 9.206, 7.464], [-1.581, 8.281, 8.07], [-3.175, 11.047, 8.086], [0.004, 11.044, 8.096], [-1.584, 2.758, 8.085], [-3.177, 5.521, 8.092], [1.605, 2.756, 8.092], [0.012, 5.52, 8.083], [4.794, 2.755, 8.103], [-1.556, 8.285, 10.024], [-3.145, 11.054, 10.045], [1.603, 2.754, 10.048], [-1.601, 2.776, 10.047], [0.035, 5.536, 10.047], [-0.014, 11.029, 10.077], [-1.581, 13.771, 10.075], [1.594, 8.271, 10.076], [-3.169, 9.196, 10.613], [0.014, 9.199, 10.67], [1.611, 0.913, 10.667], [3.206, 3.679, 10.662], [1.609, 6.44, 10.68], [0.011, 3.681, 10.653], [-1.576, 6.443, 10.647], [-1.582, 11.96, 10.731], [-3.169, 9.181, 12.751], [-4.625, 11.711, 12.807], [3.105, 3.855, 12.822], [0.051, 9.149, 12.9], [-1.535, 6.617, 12.808], [0.051, 3.775, 12.832], [1.594, 6.491, 12.956], [-1.566, 11.919, 13.072], [-1.346, 4.885, 14.969], [0.059, 0.696, 15.068], [2.413, 2.154, 15.059], [-1.787, 9.483, 15.154], [-4.242, 8.122, 15.112], [0.554, 7.75, 15.42], [2.302, 4.959, 15.876], [-1.694, 12.008, 16.483], [-4.097, 10.637, 16.59], [0.163, 3.134, 16.624], [-2.106, 7.08, 16.605], [0.179, 5.857, 17.628], [-2.238, 4.477, 17.745], [-1.894, 9.502, 18.103], [-4.287, 8.105, 18.086], [2.473, 2.132, 17.939], [0.087, 0.735, 18.179], [0.353, 8.19, 19.394], [-1.978, 6.753, 19.54], [-1.757, 12.019, 19.616], [-4.134, 10.619, 19.941], [2.478, 4.764, 19.158], [0.016, 3.547, 19.522], [-2.338, 4.328, 20.908], [-0.242, 6.213, 21.914], [-4.315, 7.898, 20.989], [-1.859, 9.186, 21.012], [-0.045, 0.788, 21.136], [2.295, 2.314, 20.732]]}}], "notes_on_the_results": {"notes": ["the search could add or remove atoms at the chemical potentials given, as if from a reservoir, and the interface energy includes what that gained; had the two crystals been their only source, with pure elements left over, the same cells would give 1.18 J/m², or less if those elements reacted in turn", "in cell 1 the thin contact has sheared, changed its structure or lost its order, as most atoms in its middle have left its crystal's sites, and the interface energy includes what that gained"]}, "run_times": ["structure search with the learned potential PET-MAD, 2 runs (76 to 193 atoms): 285 to 810 s each on 16 vCPUs (AMD EPYC, Intel Xeon).", "structure search with the learned potential PET-MAD, 2 runs (76 to 199 atoms): 759 to 770 s each on 16 vCPUs (AMD EPYC, Intel Xeon).", "r²SCAN relaxation of a contact's cell in our DFT code, 2 runs (76 to 199 atoms): 141 to 448 s each on 16 vCPUs (AMD EPYC, Intel Xeon).", "r²SCAN single point of a contact's cell in our DFT code (76 atoms): 63 s on 16 vCPUs (AMD EPYC).", "r²SCAN single point of the bulk semiconductor in our DFT code (4 atoms): 3 s on 16 vCPUs (AMD EPYC).", "r²SCAN single points of the bulk references in our DFT code, 3 runs (1 to 4 atoms): 4 to 14 s each on 8 vCPUs (AMD EPYC, Intel Xeon).", "r²SCAN single points of the bulk references in our DFT code, 3 runs (1 to 4 atoms): 5 to 7 s each on 16 vCPUs (AMD EPYC).", "r²SCAN single point of a contact's cell in our DFT code (199 atoms): 146 s on 32 vCPUs (AMD EPYC)."]}